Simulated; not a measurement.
{"formula": "BaVO3", "space_group": "Pm-3m", "property": "core-level binding energy in X-ray photoemission", "of": {"line": "Ba 3d5/2"}, "method": {"name": "r²SCAN+U (U = 1 eV on V) without the valence electrons' spin–orbit coupling, with a core electron lifted to the Fermi level on one atom in a supercell of 40 atoms, and the valence electrons relaxed (ΔSCF)", "program": "dft", "known_error": "We have set no line with a U against a measurement. Without one, r²SCAN's own energies in crystals with a gap were usually too high, by up to 1.3 eV for a 1s line and 3.8 for others."}, "notes": ["The spins were started in the crystal's ferromagnetic order.", "The energies are the calculation's own, with no measured line to set their scale. In the supercell, the DFT code's search for a lower state of the electrons was off. Satellites, vibrations and surfaces are left out.", "The remaining notes are on the crystal's structure and ground state.", "A real form can lie above another if it is made at high pressure or temperature. DFT can also misrank two forms, as r²SCAN puts rutile above anatase, and hcp Co above bcc.", "r²SCAN+U can choose the wrong magnetic order, or give one to a crystal that really has none.", "A U can give moments to a compound with one d electron that really has none, as it does the metal SrVO₃, and VO₂, whose ions really pair."], "caution": "Some of these results are doubtful; see the notes after them.", "values": {"binding_energy_from_the_fermi_level_eV": 776.98, "counted_from": "the Fermi level"}, "structure": {"cell": {"a": 3.939}, "sites": [["Ba", "1a", 0, 0, 0], ["V", "1b", 0.5, 0.5, 0.5], ["O", "3c", 0, 0.5, 0.5]], "relaxed_in": "r²SCAN+U (U = 1 eV on V)", "starting_structure": "a calculated one from the Materials Project"}, "ground_state": {"method": "r²SCAN+U", "program": "dft", "energy_above_hull_meV_per_atom": 95, "magnetic_order": "ferromagnetic"}, "notes_on_the_results": {"notes": ["A magnetic oxide or halide that has no gap here may be a false metal, whose orbitals can rearrange throughout the supercell once the hole lowers the symmetry, and so make the hole too cheap. A cell of 20 atoms gives the same cost within 0.1 eV, which shows no sign of such a rearrangement. It doesn't tell whether the real crystal has a gap.", "The DFT code warns that with a hole the electrons may not have ended in the intended state or in the lowest, so that energy is less sure.", "The remaining notes are on the crystal's structure and ground state.", "Another structure of this formula, one from the Materials Project in space group C2, lies 29 meV per atom below the crystal.", "The lowest calculated mixture of competing phases rests on the fitted energy of V, with which that metal's compounds are usually off by 0.1 eV for each of its atoms, and seldom by over 0.3. Alloys and other metal-rich compounds of V are left out in r²SCAN+U, and one of them might lower the mixture.", "The V ions lie on a symmetry axis and, by a rough count from the net moment, may have their d level partly filled, and no run started from a Jahn–Teller distortion that alternates from ion to ion. So r²SCAN+U could have missed a gap that needs such a distortion, or an order of the orbitals or charges.", "The crystal comes out as a metal with its U, which suits insulators: a U favours moments, and an order of charges or orbitals that would open a gap can be missed."]}, "run_times": {"this_property": ["r²SCAN+U single point, 2 runs (5 atoms, spin-polarised): 7 s (500 k-points) and 8 s (432 k-points) on 4 vCPUs (AMD EPYC).", "r²SCAN+U ΔSCF core-level binding energy from a ground state and a core-hole run, 2 runs (spin-polarised): 18 s (20 atoms, 5×5×5 k-mesh) and 64 s (40 atoms, 54 k-points) on 16 vCPUs (AMD EPYC).", "r²SCAN single point (5 atoms, 432 k-points, spin-polarised): 6 s on 4 vCPUs (AMD EPYC).", "r²SCAN ΔSCF core-level binding energy from a ground state and a core-hole run (40 atoms, 54 k-points, spin-polarised): 52 s on 16 vCPUs (AMD EPYC).", "Together these used 37 vCPU-minutes."]}}